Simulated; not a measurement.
{"formula": "Ba4Sr15La", "space_group": "P4/mmm", "property": "a calculation that gave no result", "of": {"calculation": "a calculation of field gradients", "settings": {"element": "La", "spin_orbit": false}}, "method": {"name": "a calculation of field gradients, for the crystal as relaxed in r²SCAN", "program": "dft"}, "notes": ["The remaining notes are on the crystal's structure and ground state.", "r²SCAN can give a metal moments that are too large, or that the real one lacks, and can choose the wrong order."], "caution": "The crystal's structure or ground state is in some doubt; see the notes after the results.", "structure": {"cell": {"a": 6.663, "c": 25.82}, "sites": [["Ba", "2g", 0, 0, 0.1887], ["Ba", "2g", 0, 0, 0.3976], ["Sr", "1c", 0.5, 0.5, 0], ["Sr", "2e", 0, 0.5, 0.5], ["Sr", "2h", 0.5, 0.5, 0.192], ["Sr", "2h", 0.5, 0.5, 0.3977], ["Sr", "4i", 0, 0.5, 0.0894], ["Sr", "4i", 0, 0.5, 0.2952], ["La", "1a", 0, 0, 0]], "relaxed_in": "r²SCAN", "starting_structure": "a calculated one from the Alexandria database"}, "ground_state": {"method": "r²SCAN", "program": "dft", "energy_above_hull_meV_per_atom": 25, "magnetic_order": "ferrimagnetic", "kind_of_order_is_decided_in_this_method": false}, "notes_on_the_results": {"notes": ["The electrons settled in another state when they were calculated again.", "The remaining notes are on the crystal's structure and ground state.", "The crystal's relaxation moved far from the starting structure.", "The magnetic order is undecided, since the runs disagree on how the lowest states rank.", "In its magnetic order, a distortion shifts atoms by up to 0.08 Å, which is averaged out in the structure that is given."]}, "run_times": {"this_calculation": ["r²SCAN single point with electric field gradients (40 atoms, 50 k-points, spin-polarised): 18 min on 16 vCPUs (AMD EPYC).", "r²SCAN single point with electric field gradients, 2 runs (40 atoms, 50 k-points, spin-polarised): 8.4 to 99 min each on 32 vCPUs.", "r²SCAN single point with electric field gradients, with its SCF unconverged (40 atoms, 50 k-points, spin-polarised): 15 min on 16 vCPUs (AMD EPYC).", "Together these used 66 vCPU-hours."]}}